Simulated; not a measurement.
{"formula": "Ag2Zr3OF12", "space_group": "R-3m", "property": "band gap under pressure", "method": {"name": "r²SCAN, from cells of slightly less and more volume with the shape and atoms relaxed, at 0 K", "program": "dft", "known_error": "In our tests of r²SCAN on nine mostly stiff crystals without moments, the gap's dE/d ln V was on average 1.0 eV from the measured one and its dE/dP 7 meV per GPa, though a soft crystal's error per GPa can be many times that."}, "notes": ["The remaining notes are on the crystal's structure and ground state.", "r²SCAN puts Cu's and Ag's filled d levels too high, so such a compound's gap is typically 1 to 2 eV too narrow, and can close."], "structure": {"cell": {"a": 7.655, "c": 26.946}, "sites": [["Ag", "3a", 0, 0, 0], ["Ag", "3b", 0, 0, 0.5], ["Ag", "6c", 0, 0, 0.1328], ["Zr", "18h", 0.1515, 0.8485, 0.2665], ["O", "6c", 0, 0, 0.2831], ["F", "18f", 0.3466, 0, 0], ["F", "18h", 0.1119, 0.8881, 0.5868], ["F", "18h", 0.1425, 0.8575, 0.1931], ["F", "18h", 0.1605, 0.8395, 0.9179]], "relaxed_in": "r²SCAN", "starting_structure": "a guess, made by putting other elements into another crystal's structure, and relaxing or resizing it with learned potentials"}, "values": {"gap_slope_with_pressure_meV_per_GPa": -58.3, "gap_slope_with_log_volume_eV": 4.3, "least_direct_gap_slope_with_log_volume_eV": 4.1, "hydrostatic_bulk_modulus_GPa": 73.7}, "ground_state": {"method": "r²SCAN", "program": "dft", "energy_above_hull_meV_per_atom": 0, "band_gap_eV": 3.54, "magnetic_order": "none"}, "notes_on_the_results": {"notes": ["With 2% less and more volume (steps of 0.02 in ln V), and the shape and atoms relaxed, the pressure changes by +1.57 and −1.38 GPa, which is a bulk modulus of 73.7 GPa. Each 1% of volume changes a by 0.16% and c by 0.69%.", "The r²SCAN gap changes by −87 meV when squeezed and by +85 meV when stretched, so dE/d ln V is 4.30 eV and dE/dP is −58.3 meV per GPa.", "The least direct gap changes by −83 meV when squeezed and by +81 meV when stretched, so its dE/d ln V is 4.10 eV and its dE/dP is −55.6 meV per GPa."]}, "run_times": {"this_property": ["r²SCAN relaxation in a fixed cell, 5 runs (36 atoms, 108 k-points): from 14 s (3 steps) to 37 s (6 steps) on 16 vCPUs, summing to 1.9 min.", "r²SCAN single point with band energies, 3 runs (36 atoms, 25 k-points, bands at 16 k-points): 6 to 22 s each on 16 vCPUs, summing to 38 s.", "Together these used 40 vCPU-minutes."]}}